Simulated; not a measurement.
{"formula": "La2Pd4ZnGe3", "space_group": "P-4m2", "property": "relaxed structure and formation energy", "method": {"name": "r²SCAN", "program": "dft", "known_error": "On alloys and other crystals with few anions or none in our tests, it missed measured formation enthalpies by 0.05 eV per atom and volumes by 1.5% on average. Its competing phases and elements may have used any of our builds. Put on one zero, their energies agreed within 0.13 meV per atom in nine of ten, but about one magnetic run in fifty ended in another state."}, "notes": ["A learned potential took the relaxation's first steps, and DFT finished it. No distortion of lower symmetry was looked for, except any that an order of spins or orbitals brings, so the crystal may be unstable against one.", "The hull is built from a list of measured and predicted phases of these elements, in the same method. Most of those were relaxed by a learned potential and then loosely by DFT, which in a few left the potential's cell as it was.", "In our tests the cohesive energies of 22 transition metals missed by 0.4 eV per atom on average, and a compound carries its elements' errors in proportion.", "The states at the Fermi level are averaged over about 0.1 eV.", "A label such as Pd1 counts that element's sites, in the structure's order.", "Our list of phases has no other structure of this formula, so none was compared."], "structure": {"cell": {"a": 4.378, "c": 10.109}, "sites": [["La", "2g", 0, 0.5, 0.2508], ["Pd", "1a", 0, 0, 0], ["Pd", "1b", 0.5, 0.5, 0], ["Pd", "2g", 0, 0.5, 0.6249], ["Zn", "1c", 0.5, 0.5, 0.5], ["Ge", "1d", 0, 0, 0.5], ["Ge", "2g", 0, 0.5, 0.8709]], "relaxed_in": "r²SCAN", "before_relaxation": {"source": "a calculated one from the Alexandria database", "space_group": "P-4m2", "cell": {"a": 4.391, "c": 10.225}, "sites": [["La", "2g", 0, 0.5, 0.2521], ["Pd", "1a", 0, 0, 0], ["Pd", "1b", 0.5, 0.5, 0], ["Pd", "2g", 0, 0.5, 0.6281], ["Zn", "1c", 0.5, 0.5, 0.5], ["Ge", "1d", 0, 0, 0.5], ["Ge", "2g", 0, 0.5, 0.8717]]}}, "values": {"formation_energy_eV_per_atom": -0.86, "energy_above_hull_meV_per_atom": 14, "cohesive_energy_eV_per_atom": 4.6, "band_gap_eV": 0.0, "states_at_fermi_level_per_eV_per_atom": 0.52, "unenhanced_sommerfeld_coefficient_mJ_per_K2_per_mol_of_atoms": 1.22, "density_g_per_cm3": 8.46, "volume_Å3_per_atom": 19.37, "magnetic_order": "none", "dimensions_of_bonding": 3, "is_polar": false, "nearest_neighbours_Å": {"Pd–Ge": 2.49, "Pd–Zn": 2.53, "La–Ge": 3.33}, "neighbours": {"La": "6 Ge (4 at 3.33 and 2 at 3.34 Å), 2 Zn at 3.34 Å and 8 Pd (4 at 3.34 and 4 at 3.35 Å) [1 more Ge at 3.84 Å]", "Pd1 and Pd2": "4 Ge at 2.55 Å, 4 Pd at 3.10 Å and 4 La at 3.35 Å", "Pd3": "3 Ge (1 at 2.49 and 2 at 2.53 Å), 2 Zn at 2.53 Å and 4 La at 3.34 Å", "Zn": "4 Pd at 2.53 Å, 4 Ge at 3.10 Å and 4 La at 3.34 Å", "Ge1": "4 Pd at 2.53 Å, 4 Zn at 3.10 Å and 4 La at 3.34 Å", "Ge2": "5 Pd (1 at 2.49 and 4 at 2.55 Å) and 4 La at 3.33 Å [1 more La at 3.84 Å]"}, "lowest_mixture_of_other_formulas": [{"formula": "La2Pd3Ge3", "space_group": "Pmmn", "share_of_atoms": 0.8, "formation_energy_eV_per_atom": -0.944, "structure_is_by_analogy": true}, {"formula": "PdZn", "space_group": "P4/mmm", "share_of_atoms": 0.2, "formation_energy_eV_per_atom": -0.596, "structure_is_from": "the Materials Project"}], "energy_above_that_mixture_meV_per_atom": 14}, "notes_on_the_results": {"notes": ["The formation energy is relative to double hcp La, fcc Pd (ferromagnetic in r²SCAN, unlike the real metal; the moments lower that metal by about 10 meV per Pd atom), hcp Zn and diamond Ge.", "No lower state came from starting with parallel or opposed spins."]}, "run_times": {"relaxation_and_ground_state": ["The learned potential PET-MAD, first guess at the structure, which DFT may not use (10 atoms): 14 s on 4 vCPUs (Intel Xeon).", "r²SCAN single point, 9 runs (10 atoms): from 11 s (192 k-points, light settings) to 24 s (192 k-points, spin-polarised, light settings) on 4 vCPUs (AMD EPYC), summing to 2.9 min.", "r²SCAN single point, 3 runs (20 atoms, spin-polarised, light settings): from 19 s (98 k-points) to 47 s (128 k-points) on 16 vCPUs (AMD EPYC), summing to 87 s.", "r²SCAN relaxation (10 atoms, 196 k-points, 4 steps): 25 s on 4 vCPUs (AMD EPYC).", "r²SCAN single point with band energies (10 atoms, 256 k-points, bands at 126 k-points): 15 s on 16 vCPUs (AMD EPYC).", "Together these used 41 vCPU-minutes."]}}